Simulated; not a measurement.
{"formula": "Cs2Tl2SnBr6", "space_group": "C2/m", "property": "refractive index and optical absorption", "method": {"name": "r²SCAN+rVV10 by independent particles, moved to HSE06's gap, without excitons, local fields, phonons or spin–orbit coupling", "program": "dft", "known_error": "In our tests on 54 crystals with direct gaps over 1.2 eV, it missed the refractive index measured below the gap by 3% on average, while Abbe numbers were about a quarter too high, and absorption near the edge was often only half the measured."}, "notes": ["If p, d or f levels of Tl form a band edge, spin–orbit coupling mixes them, which can shrink the spread between polarisations.", "The onsets share the error of HSE06's gap. In our tests on ten halides of Tl or Pb, HSE06 without spin–orbit coupling missed the measured gap by 0.3 eV on average, either way.", "In our tests on five halides of Tl or Pb, HSE06's gap with the coupling was 0.4 to 1.0 eV narrower than the measured one.", "Coordinates of k are in the reciprocal axes of the conventional cell.", "The remaining notes are on the crystal's structure and ground state.", "Without spin–orbit coupling, the gap in r²SCAN+rVV10 of a halide of Tl or Pb is typically about 10% too narrow.", "With spin–orbit coupling a gap in r²SCAN+rVV10 is usually too narrow, so it needn't be nearer the real one than the gap without."], "caution": "Some of these results are doubtful; see the notes after them.", "values": {"refractive_index_at_long_wavelengths": 2.01, "electronic_permittivity": 4.04, "refractive_index_at_589_nm": 2.12, "refractive_index_at_589_nm_by_polarisation": {"at 14° from c": 2.05, "at 36° from a": 2.14, "along b": 2.16}, "birefringence_at_long_wavelengths": 0.077, "birefringence_at_589_nm": 0.115, "abbe_number": 12, "onset_of_direct_absorption_at_1_per_μm_eV": 3.29, "onset_above_band_gap_eV": 0.05, "onset_of_direct_absorption_at_10_per_μm_eV": 3.62, "direct_absorption_at_589_nm_per_μm": 0, "efficiency_of_an_ideal_solar_cell_0.5_μm_thick_by_direct_absorption_percent": 2.2}, "structure": {"cell": {"a": 9.081, "b": 14.183, "c": 7.344, "beta": 112.31}, "sites": [["Cs", "4g", 0, 0.346, 0], ["Tl", "4h", 0, 0.1826, 0.5], ["Sn", "2a", 0, 0, 0], ["Br", "4i", 0.1845, 0, 0.7406], ["Br", "8j", 0.2248, 0.1476, 0.2472]], "relaxed_in": "r²SCAN+rVV10", "starting_structure": "a calculated one from the Alexandria database"}, "ground_state": {"method": "r²SCAN+rVV10", "program": "dft", "energy_above_hull_meV_per_atom": 65, "magnetic_order": "none"}, "notes_on_the_results": {"notes": ["Every transition is moved up by 0.46 eV, which makes the least direct gap 3.27 eV, as in HSE06. The band gap in HSE06 is 3.24 eV, and without phonons nothing is absorbed between the two.", "The transition across r²SCAN+rVV10's least direct gap, at the zone-boundary point k = (0, 1, 0), is allowed: its Kane energy 2|p|²/m is 1.69 eV, as a mean over polarisations.", "Some polarisation reaches 1 per μm at 3.27 eV, and at 3.65 eV all of them do, a spread of 0.38 eV. The first polarisation lies at 39° from a and the last at 26° from c, 81° apart.", "Up to 10 eV, the mean ε₂, smoothed by 0.1 eV, has peaks of 4.2 at 3.8 eV and 6.8 at 5.6 eV.", "Spin–orbit coupling, which is left out, narrows the least direct gap by 0.25 eV, and may move the onsets by as much."]}, "run_times": {"this_property": ["HSE06 single point with band energies (11 atoms, 3×3×3 k-mesh, bands at 6 k-points): 37 s on 16 vCPUs (Intel Xeon).", "r²SCAN+rVV10 single point with independent-particle optics (11 atoms, 36 k-points, 124 bands, k·p interpolation between the k-points): 92 s on 4 vCPUs (Intel Xeon).", "r²SCAN+rVV10 single point with independent-particle optics (11 atoms, 36 k-points, 1 k-point for the optics, 29 empty bands): 56 s on 4 vCPUs (Intel Xeon).", "Together these used 20 vCPU-minutes."]}}